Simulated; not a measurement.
{"formula": "CrFe2Zn", "space_group": "Cmmm", "property": "plasma frequency and Fermi velocity", "method": {"name": "r²SCAN", "program": "The DFT code and BoltzTraP2 26.3.1", "known_error": "In our tests on 28 metals, its plasma frequencies missed the measured ones by 13% in the median and were mostly too high, most of all in the magnets Fe and FeSn, at 1.7 and 2.6 times the measured."}, "notes": ["BoltzTraP2 interpolated the bands from 720 irreducible k-points. The sums over the Fermi surface are at 300 K, without spin–orbit coupling. The plasma frequency is Drude's, unscreened. All electrons are taken to have one mean free path λ, which isn't calculated. Correlations that make electrons heavier are left out.", "These are the figures of the magnetic order that is given, and can change much with that order.", "The remaining notes are on the crystal's structure and ground state.", "r²SCAN puts the magnetic metals Cr, Fe and Co too low in energy beside many of their compounds, so one that has been made can seem unstable, most of all where that element is among its competing phases.", "r²SCAN can give a metal moments that are too large, or that the real one lacks, and can choose the wrong order."], "caution": "The crystal's structure or ground state is in some doubt; see the notes after the results.", "structure": {"cell": {"a": 2.941, "b": 3.964, "c": 8.218}, "sites": [["Cr", "2a", 0, 0, 0], ["Fe", "4l", 0, 0.5, 0.2438], ["Zn", "2d", 0, 0, 0.5]], "relaxed_in": "r²SCAN", "starting_structure": "a calculated one from the Alexandria database"}, "values": {"plasma_frequency_eV": 4.82, "rms_fermi_velocity_1e5_m_per_s": 4.19, "resistivity_times_mean_free_path_1e-16_ohm_m2": 9.75, "lowest_plasma_frequency_eV": 4.05, "highest_plasma_frequency_eV": 5.18, "resistivity_times_mean_free_path_along_best_axis_1e-16_ohm_m2": 7.86, "resistivity_times_mean_free_path_along_worst_axis_1e-16_ohm_m2": 14.6, "spin_polarisation_of_current_percent": 32}, "ground_state": {"method": "r²SCAN", "program": "dft", "energy_above_hull_meV_per_atom": 207, "magnetic_order": "ferrimagnetic", "kind_of_order_is_decided_in_this_method": false}, "notes_on_the_results": {"notes": ["The plasma frequency is 5.18 eV along b, 5.14 along a and 4.05 along c, with a root mean square of 4.82.", "The resistivity times λ is 7.86 × 10⁻¹⁶ Ω m² along a, 8.91 along b and 14.6 along c, with a harmonic mean of 9.75.", "The mean plasma frequency is 3.91 eV for the majority spin and 2.81 eV for the minority spin, which add in squares. In these sums the two spins have 0.31 and 0.29 states per eV and atom, with root-mean-square velocities of 4.72 and 3.53 × 10⁵ m/s. With one relaxation time, the current's spin polarisation is 32%, in favour of the majority spin.", "The remaining notes are on the crystal's structure and ground state.", "The magnetic order is undecided, since the lowest states are too close to rank with confidence."]}, "run_times": {"this_property": ["r²SCAN single point with band energies, 3 runs (4 atoms, 4,232 k-points, spin-polarised): from 20 s (bands at 290 k-points) to 21 s (bands at 320 k-points) on 16 vCPUs (AMD EPYC), summing to 61 s.", "BoltzTraP2, band interpolation and Boltzmann transport, 2 runs (4 atoms, 12 bands): 11 s (290 irreducible k-points) and 19 s (720 irreducible k-points) on 4 vCPUs (AMD EPYC).", "Together these used 18 vCPU-minutes."]}}